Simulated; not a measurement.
{"formula": "Ba5V3O12F", "space_group": "P6_3/m", "property": "point defect", "of": {"defect": "interstitial O"}, "method": {"name": "r²SCAN supercell at one k-point, searched from several starting structures in PBEsol, corrected for its size, and set against HSE06's band edges", "program": "VASP 6.6.1, with our DFT code for the band edges and the permittivity, and pydefect 0.10.1 for the correction"}, "notes": ["Charges from +2 to −2 were calculated, in a supercell of 84 atoms whose images lie 10.4 Å apart. There, at one mean-value k-point, away from Γ, VASP relaxed 21 defect structures with PBEsol, and then, with r²SCAN, the best at each charge that the defect held. A relaxation stops, often at its first step in the second functional, once it is predicted to gain under 4 meV more in the first or 8 meV in the second, and that gain is counted. One that runs out of steps may have up to 50 meV left. The size correction (after Kumagai and Oba) uses a static permittivity of 10.0 to 10.6 by axis.", "Each charge's spin was chosen at a k-point that splits degenerate levels, and in PBEsol unless another came close there, so a higher one may be the true one. Only its likeliest places were calculated, so a lower one may have been missed. Only the nearest neighbours are listed, so longer bonds may be left out.", "The remaining notes are on the crystal's structure and ground state.", "In our tests on thirteen oxides of pentavalent V, the gap in r²SCAN was from 13% narrower than the measured one to 30% wider, and more often wider."], "caution": "Some of these results are doubtful; see the notes after them.", "structure": {"cell": {"a": 10.448, "c": 7.871}, "sites": [["Ba", "4f", "1/3", "2/3", 0.0006], ["Ba", "6h", 0.0151, 0.2552, 0.25], ["V", "6h", 0.4015, 0.3677, 0.25], ["O", "6h", 0.1549, 0.6739, 0.25], ["O", "6h", 0.5339, 0.1249, 0.25], ["O", "12i", 0.0918, 0.3466, 0.5765], ["F", "2a", 0, 0, 0.25]], "relaxed_in": "r²SCAN", "starting_structure": "a calculated one from the Materials Cloud three-dimensional crystals database, as copied in the data set Massive Atomic Diversity"}, "values": {"stable_charges": null, "transition_levels": null, "formation_energy_with_fermi_level_at_valence_band_top_eV": null, "formation_energy_with_fermi_level_in_mid_gap_eV": null}, "ground_state": {"method": "r²SCAN", "program": "our DFT code", "energy_above_hull_meV_per_atom": 0, "magnetic_order": "none"}, "notes_on_the_results": {"notes": ["The band edges are HSE06's, by our DFT code, 5.7 eV apart. Aligned by the mean electrostatic potential, HSE06's valence-band top lies 0.71 eV below r²SCAN's, and its conduction-band bottom 0.56 eV above r²SCAN's, whose gap is 4.41 eV with the supercell's settings. Unless it is said below, a deep level stays put while those edges move, so its depth changes by that edge's shift.", "The defect's levels aren't settled, since at a charge of +2, +1 and −2 a run didn't finish or didn't settle.", "The study goes on without counting those runs of the defect, so none of the numbers below is settled. That leaves no calculated state at a charge of −2, though one there may be stable. It may lie far lower, so any formation energy below may be far too high, and any charge beyond those that were calculated is a guess. As the Fermi level rises through the gap, the defect's charge goes from +2 to +1, then 0, then −1. (+2/+1) lies 0.20 eV above the valence-band top and 5.49 eV below the conduction-band bottom. (+1/0) lies 1.05 eV above the valence-band top and 4.64 eV below the conduction-band bottom. (0/−1) lies 4.76 eV above the valence-band top and 0.92 eV below the conduction-band bottom.", "At a charge of −1, with one unpaired electron and 91% of the atoms' spin on one V, it has 1 O at 1.48 Å. At a charge of 0, it has 1 O at 1.48 Å. At a charge of +1, with one unpaired electron and 80% of the atoms' spin on two O, it has 1 O at 1.37 Å. At a charge of +2, it has 2 O at 1.45 Å, and one O atom has moved 0.8 Å towards it.", "Formation energy, not settled: 1.89 eV with the Fermi level in mid-gap (0.64 eV at the valence-band top and 0.96 eV at the conduction-band bottom), under the conditions of growth that favour the defect most, with a chemical potential, counted from the element at 0 K, of −1.10 eV for O, in equilibrium with O₂ gas at 1000 K and 1 bar. Under the conditions that favour it least, it costs 3.66 eV more.", "At a charge of +1 the defect can capture an electron from the conduction-band bottom, which frees 4.64 eV. Its luminescence isn't settled, since its levels aren't, so these numbers are only for information. The atoms then move, by 3.9 amu^½ Å in mass-weighted distance, and give 1.11 eV to phonons, so the emission peaks at 3.53 eV. Of that relaxation, 0.33 eV is the correction for the cell's size, mostly for the ions' polarisation beyond it. The motion and its forces are only those within the cell. By the forces that set off that motion, the phonons' mean energy is 83 meV, and so the Huang–Rhys factor is 13. That makes the band 0.72 eV wide at half its height in the cold, and 0.74 eV at 300 K. The two states' parabolas cross 2.8 eV up, which is the classical barrier to capture without light. Any error in HSE06's gap passes into these energies.", "At a charge of +2, +1 and −2 at least one starting structure didn't settle, or rearranged the whole cell, and is left out. That near the valence-band top, and at so high a charge, (+2/+1) may not lie in the gap at all, given the error of the correction for the cell's size."], "on_the_method": {"known_error": "This sort of defect wasn't checked systematically, but donors' levels deeper than 0.1 eV were 0.4 eV from measured ones on average, and anion vacancies' 0.6 eV; formation energies were 0.5 eV off for Schottky and Frenkel pairs, nearly all in halides, and a like calculation of neutral oxygen vacancies was 0.8 eV off."}}, "run_times": {"this_property": ["Our DFT code, r²SCAN single point (42 atoms, 3×3×3 k-mesh): 34 s on 4 vCPUs (Intel Xeon).", "Our DFT code, HSE06 single point with band energies (42 atoms, 12 k-points, bands at 2 k-points): 5.6 min on 16 vCPUs (Intel Xeon).", "Our DFT code, r²SCAN single point with band energies (42 atoms, 36 k-points, bands at 4 k-points): 8 s on 16 vCPUs (AMD EPYC).", "Our DFT code, r²SCAN DFPT Γ-point phonons, permittivity and Born charges with their ground state (42 atoms, 3×3×3 k-mesh, further k-points of its own for the field's response): 3.0 min on 16 vCPUs (AMD EPYC).", "pydefect, finite-size charge corrections, 11 runs: 2 to 3 s each on 4 vCPUs (AMD EPYC), summing to 25 s.", "Its runs, timed or not, include those on the perfect crystal, and any on an element, but not those behind its hull of competing phases."]}}